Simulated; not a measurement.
{"formula": "K2H2P2O6·H2O", "space_group": "P2_1/c", "property": "effective masses", "method": {"name": "r²SCAN without spin–orbit coupling or phonons, as the bare bands' conductivity masses, averaged over each edge's carriers at 300 K", "program": "The DFT code and BoltzTraP2 26.3.1", "known_error": "We have no test on bands as narrow as its holes', whose masses depend strongly on the functional, and whose real carriers often hop as small polarons, while in our tests the electrons' masses of 12 semiconductors were 8% off HSE06's."}, "notes": ["A carrier's mass is the harmonic mean over directions.", "The distance to the next band is the least at one k-point, among the states within 0.1 eV of the edge.", "A density-of-states mass gives the effective density of states at 300 K, and can lie under the conductivity mass where a band isn't parabolic.", "The remaining notes are on the crystal's structure and ground state.", "The gap in r²SCAN is typically 20 to 30% too narrow, by our tests."], "structure": {"cell": {"a": 10.052, "b": 7.667, "c": 14.04, "beta": 133.16}, "sites": [["K", "4e", 0.0016, 0.0074, 0.2263], ["K", "4e", 0.4661, 0.7236, 0.3933], ["H", "4e", 0.0893, 0.6919, 0.1152], ["H", "4e", 0.1164, 0.2201, 0.483], ["H", "4e", 0.2898, 0.5082, 0.6422], ["H", "4e", 0.3004, 0.0404, 0.6525], ["P", "4e", 0.3291, 0.7426, 0.5721], ["P", "4e", 0.3731, 0.2473, 0.2911], ["O", "4e", 0.011, 0.215, 0.3898], ["O", "4e", 0.2461, 0.7083, 0.9377], ["O", "4e", 0.2782, 0.6528, 0.1356], ["O", "4e", 0.2823, 0.9572, 0.069], ["O", "4e", 0.3112, 0.1406, 0.8424], ["O", "4e", 0.3126, 0.1735, 0.6608], ["O", "4e", 0.3155, 0.0575, 0.2617]], "relaxed_in": "r²SCAN", "starting_structure": "a measured one from the Crystallography Open Database"}, "values": {"electron_mass_mₑ": 1.0, "electron_masses_by_direction_mₑ": {"at 7° from c": 0.8, "along b": 0.9, "at 7° from the normal to the bc plane": 1.6}, "electron_density_of_states_mass_mₑ": 1.0, "effective_density_of_conduction_states_at_300_K_per_cm3": 2.7e+19, "conduction_bottom_at": "Γ", "distance_to_the_next_conduction_band_eV": 0.48, "hole_mass_mₑ": 8.4, "hole_masses_by_direction_mₑ": {"normal to the bc plane": 4.9, "along b": 7.6, "along c": 48}, "hole_density_of_states_mass_mₑ": 6.9, "effective_density_of_valence_states_at_300_K_per_cm3": 4.6e+20, "valence_top_at": "Γ", "distance_to_the_next_valence_band_eV": 0.0}, "ground_state": {"method": "r²SCAN", "program": "dft", "energy_above_hull_meV_per_atom": 52, "magnetic_order": "none"}, "run_times": {"this_property": ["r²SCAN single point with band energies, 6 runs (60 atoms, 18 k-points): from 19 s (bands at 17 k-points) to 1.8 min (bands at 320 k-points) on 16 vCPUs (AMD EPYC), summing to 7.4 min.", "BoltzTraP2, band interpolation and Boltzmann transport (60 atoms, 6 bands, 446 irreducible k-points): 7 s on 4 vCPUs (Intel Xeon).", "Together these used 2.0 vCPU-hours."]}}